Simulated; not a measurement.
{"film": "amorphous InGaZnO₄", "defect": "an oxygen vacancy", "method": "Plane-wave PAW DFT in VASP 6.6.1, with the potentials In_d, Ga_d_GW, Zn, O and H, at 450 eV, in a periodic amorphous cell of about 72 metal atoms, made self-consistent at the one k-point (¼, ¼, ¼). Each run begins with a rough one in PBEsol, which in a charged cell gives a BRMIX warning, as it starts from neutral atoms. Every run is a single point at a structure that r²SCAN relaxed in our DFT code, in a cell that a learned potential had quenched. A defect's structure is a minimum from a search about one site. It needn't be the lowest there, nor its charge the stable one. The cell has one defect for about 100 O, and a uniform background cancels any charge. Its O are matched to the perfect film's by the least movement, which also names any vacant site, and a distance from the defect is from the nearest of that site and its H. r²SCAN and LAK are meta-GGAs, and HSE06 is a screened hybrid. A quadrupole coupling, as NMR sees it, is C_Q = eQV_zz/h, where V_zz is the largest principal value in size of the electric field gradient at the nucleus, with the atoms at rest and no spin. η is that tensor's asymmetry, from 0 to 1, and near 1 the sign of C_Q means little. Q is 2.85783 for ²H, −25.58 for ¹⁷O, 772 for ¹¹⁵In, 107 for ⁷¹Ga and 122 for ⁶⁷Zn, in mb (Pyykkö, Mol. Phys. 116, 1328, 2018), the last good to 8%. The cores are frozen, so their polarisation is left out. The atoms described are any H, any hydroxyl's O, the nearest metal to any H on metal and, where electrons are trapped, the nearby metal or pair of metals whose spheres gain most s electrons in r²SCAN. Beside an H, those must also match the metals that hold the electrons in our DFT code. If that leaves no O or no metal, the most changed one is added, which is that within 4 Å whose 1s level the defect moves most, up or down. In, Ga and Zn count as bonded to O within 2.65, 2.35 and 2.5 Å, and to H within 2.45, 2.2 and 2.25, and H to O within 1.3.", "film's_making": "The film is modelled by 8 cubic, periodic and stoichiometric cells of 168 atoms, with no surface and no hydrogen of their own. A learned potential cooled each from a melt, at 10 K/ps from 1,900 to 700 K, at no pressure. r²SCAN relaxed the cells to zero pressure, though a cube keeps a shear stress of about 1 GPa, and aged them: it put a vacancy (neutral, and +2) or a proton at each O, or a hydride beside each metal atom, relaxed, undid that and relaxed again, and kept any form that was over 0.04 eV lower with no O–O or metal–metal bond. A wider search can still find lower ones. A sputtered or ALD film isn't made so, and its structure may differ.", "known_errors": "Against PySCF's r²SCAN with all electrons in 11 small molecules, the gradients at In, Ga and Zn were on average 10 to 12% too small with the usual potentials, and 2 to 4% with semicore ones, which free the next s and p shells. With either they were about 4% too small at O, and 3% too large at H. In four cells of amorphous InGaZnO₄, semicore potentials raised In's by 10%, Ga's by 9% and Zn's by 4%. No value here is corrected for that. In five defects' cells with the usual potentials, a cutoff of 600 eV or four k-points moved an element's in r²SCAN by under 1% on average. No larger cell was tried, and no second code has repeated a film.", "lab_check": "Against seven measured couplings of Zn, Ga and O in crystalline oxides and hydroxides, r²SCAN's median miss was 20%, which misses our bar of 15%, LAK's 20% and HSE06's 18%. r²SCAN's were 20 to 26% too small at three Ga, 43% at the one Zn, and up to 17% too large at three O. With semicore potentials, which we tried afterwards, its median miss was 18%. We found none at In or H, or in a film.", "series": "Quadrupole couplings: oxygen vacancies in amorphous InGaZnO₄", "cell": {"name": "cell 1, site 157", "atoms_with_no_defect": "In24 Ga24 Zn24 O96", "side_Å": 12.93, "film's_density_g/cm³": 5.84}, "charge": "+2", "metals_about_the_vacant_site_in_the_perfect_film": "GaZn2", "atoms_within_4_Å_of_the_defect_or_described_below,_by_their_numbers_in_this_cell,_xyz_in_Å": "the vacant site: 0.00 0.00 0.00; O 146: 1.69 0.35 0.47; Zn 62: 0.24 1.58 1.08; Ga 47: -0.94 0.73 -1.79; O 139: -1.44 1.93 -0.29; O 91: -2.50 -0.61 0.13; O 123: -0.81 -1.04 -2.23; Zn 64: 1.93 -1.42 1.06; Zn 58: -1.87 -0.70 1.92; O 138: -0.85 0.83 2.61; O 87: 0.52 1.48 -2.56; O 106: 1.11 3.06 0.13; Zn 48: 1.84 2.34 -1.45; In 5: -2.27 -2.25 -1.12; Ga 34: -3.21 0.98 -0.48; O 99: -1.18 -2.54 1.96; O 95: 2.33 -2.30 -1.63; O 148: 1.25 -1.43 3.13; O 107: -2.75 0.89 -2.28; Zn 60: 3.10 1.55 1.25; Zn 54: 0.99 0.49 3.55; O 82: 1.51 -3.39 0.71; O 124: 1.77 2.02 2.70; Ga 38: 1.05 -3.53 -1.15; O 132: -0.78 -3.65 -1.22", "about_this_form": ["A wider search in r²SCAN has since found a lower form at this site and charge."], "nuclei": [{"nucleus": "¹⁷O of atom 139", "is": "the most changed O within 4 Å", "neighbours_(and_how_many_O_each_metal_has)": "Ga at 1.97 Å (4 O), Ga at 1.99 Å (4 O), Ga at 2.02 Å (4 O), Zn at 2.20 Å (5 O)", "from_the_defect_Å": 2.43, "in_the_perfect_film": "Ga at 1.86 Å (4 O), Ga at 1.88 Å (4 O), Zn at 2.05 Å (5 O)", "moved_from_there_Å": 0.88, "in_the_perfect_film_in_r²SCAN": {"C_Q_MHz": 5.28, "η": 0.39}, "C_Q_MHz": {"r²SCAN": -3.13, "LAK": -3.02, "HSE06": -3.23}, "η": {"r²SCAN": 0.97, "LAK": 0.96, "HSE06": 0.96}}, {"nucleus": "⁶⁷Zn of atom 48", "is": "the most changed metal within 4 Å", "neighbours": "O at 1.85, 1.89 and 1.93 Å; nearest metal Ga at 3.00 Å", "from_the_defect_Å": 3.32, "in_the_perfect_film": "O at 1.89, 1.96, 1.98 and 1.98 Å; nearest metal Zn at 2.87 Å", "moved_from_there_Å": 0.32, "in_the_perfect_film_in_r²SCAN": {"C_Q_MHz": -12.3, "η": 0.23}, "C_Q_MHz": {"r²SCAN": 46.0, "LAK": 46.8, "HSE06": 46.9}, "η": {"r²SCAN": 0.46, "LAK": 0.44, "HSE06": 0.5}}], "other_atoms_within_4_Å": {"columns": "the atom (and its neighbours), its distance from the defect in Å, C_Q in MHz in the perfect film in r²SCAN, the same here in r²SCAN, LAK and HSE06, and η here in r²SCAN", "rows": ["O 146 (Zn3, was Zn4) 1.79 -2.39 3.61 3.43 3.71 0.48", "Zn 62 (5 O) 1.93 -18.0 18.9 19.4 19.2 0.81", "Ga 47 (4 O) 2.15 8.4 35.4 35.4 36.5 0.09", "O 91 (InGaZn) 2.58 4.29 4.36 4.01 4.58 0.43", "O 123 (InGaZn) 2.59 2.78 3.85 3.67 3.92 0.74", "Zn 64 (4 O, was 3 O) 2.62 50.4 -29.7 -30.1 -31.4 0.47", "Zn 58 (4 O) 2.77 16.6 11.1 11.3 11.3 0.59", "O 138 (InZn3) 2.86 -2.14 1.99 1.79 2.11 0.90", "O 87 (Ga2Zn) 3.00 4.93 5.24 4.73 5.46 0.59", "O 106 (GaZn2) 3.26 4.79 4.64 4.38 4.78 0.20", "In 5 (5 O) 3.38 -164 -174 -173 -181 0.32", "Ga 34 (4 O) 3.39 -21.4 -28.7 -28.7 -30.1 0.91", "O 99 (Ga2Zn) 3.42 4.97 4.68 4.42 4.83 0.64", "O 95 (InGaZn, was InGaZn2) 3.66 2.37 3.51 3.41 3.65 0.54", "O 148 (Ga2Zn2, was Ga2Zn) 3.66 5.11 2.52 2.43 2.60 0.39", "O 107 (Ga2Zn) 3.68 5.23 3.39 3.27 3.52 0.61", "Zn 60 (4 O) 3.69 24.0 36.5 37.3 36.8 0.42", "Zn 54 (4 O) 3.71 -17.5 21.3 21.6 21.5 0.69", "O 82 (InGaZn2, was InGaZn) 3.78 4.30 3.84 3.62 3.99 0.35", "O 124 (InZn3) 3.81 3.74 3.59 3.35 3.74 0.83", "Ga 38 (4 O) 3.86 -15.9 -24.7 -24.7 -25.8 0.32", "O 132 (In2Ga) 3.93 5.63 5.43 5.03 5.67 0.53"]}, "run_times": ["r²SCAN ground state, with core levels and field gradients, in VASP, 2 runs (167 to 168 atoms): 577 to 661 s each on 16 vCPUs (AMD EPYC, Intel Xeon).", "LAK ground state, with core levels and field gradients, in VASP (167 atoms): 591 s on 16 vCPUs (Intel Xeon).", "HSE06 ground state, with core levels and field gradients, in VASP (167 atoms): 4,007 s on 16 vCPUs (AMD EPYC)."]}